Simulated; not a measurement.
{"formula": "BaTa2N4", "space_group": "Cc", "property": "Seebeck coefficient against doping and temperature", "of": {"carriers": "holes"}, "method": {"name": "Boltzmann equation at a constant relaxation time, on r²SCAN's bands with spin–orbit coupling", "program": "The DFT code and BoltzTraP2 26.3.1", "known_error": "In our only tests with gaps over 1 eV in r²SCAN, on three oxides and TiCoSb, whose gaps reach 2.2 eV, it fell short of all 14 measured coefficients, typically by a third."}, "notes": ["BoltzTraP2 interpolated the bands from 275 k-points that symmetry leaves distinct, and misses further points near the edges by about 1 meV.", "Each mass is that of one parabolic band with as many holes and the same conductivity or Seebeck coefficient.", "The values without an axis are for grains of all orientations side by side. In so low a symmetry the axes are the conductivity's principal ones, which are found anew at each doping and temperature.", "While one sign of carrier conducts, the coefficient depends on how the relaxation time changes with energy, and not on its length. The second set of values has scattering in proportion to the density of states, which in doped crystals missed measurements by more, nearly always falling short, and sometimes had the wrong sign.", "Doping only moves the Fermi level in the static crystal's bands, which is crude at 10²¹ per cm³. Phonon drag and polarons are left out, and whether the crystal can be so doped or so heated isn't calculated.", "The remaining notes are on the crystal's structure and ground state.", "The gap in r²SCAN is typically 20 to 30% too narrow, by our tests."], "caution": "Some of these results are doubtful; see the notes after them.", "structure": {"cell": {"a": 8.543, "b": 13.991, "c": 6.14, "beta": 132.33}, "sites": [["Ba", "4a", 0, 0.1111, 0], ["Ta", "4a", 0.0827, 0.4337, 0.7185], ["Ta", "4a", 0.266, 0.2245, 0.7566], ["N", "4a", 0.0222, 0.2399, 0.3421], ["N", "4a", 0.1903, 0.4821, 0.5446], ["N", "4a", 0.2236, 0.3175, 0.9411], ["N", "4a", 0.2824, 0.0967, 0.9079]], "relaxed_in": "r²SCAN", "starting_structure": "a calculated one from the Alexandria database"}, "values": {"net_doping_per_cm3": [1e+18, 1e+19, 1e+20, 1e+21], "seebeck_coefficient_microvolt_per_K": {"300 K": [665, 467, 272, 100], "600 K": [744, 546, 349, 159], "900 K": [784, 586, 388, 193]}, "seebeck_coefficient_with_scattering_by_density_of_states_microvolt_per_K": {"300 K": [611, 413, 220, 63], "600 K": [699, 501, 304, 123], "900 K": [746, 548, 350, 159]}, "seebeck_coefficient_by_axis_microvolt_per_K": {"best conducting": {"300 K": [668, 470, 275, 106], "600 K": [743, 545, 347, 154], "900 K": [774, 576, 377, 178]}, "second": {"300 K": [651, 453, 257, 96], "600 K": [758, 560, 363, 179], "900 K": [807, 609, 411, 219]}, "third": {"300 K": [670, 471, 275, 79], "600 K": [736, 537, 340, 159], "900 K": [802, 603, 406, 221]}}, "conductivity_over_relaxation_time_1e18_per_ohm_m_s": {"300 K": [0.0082, 0.081, 0.8, 7.0], "600 K": [0.0067, 0.066, 0.66, 5.9], "900 K": [0.0055, 0.055, 0.55, 5.0]}, "conductivity_over_relaxation_time_by_axis_1e18_per_ohm_m_s": {"best conducting": {"300 K": [0.016, 0.16, 1.6, 14], "600 K": [0.014, 0.14, 1.3, 12], "900 K": [0.011, 0.11, 1.1, 9.9]}, "second": {"300 K": [0.0042, 0.042, 0.41, 3.3], "600 K": [0.0033, 0.033, 0.33, 3.0], "900 K": [0.003, 0.03, 0.3, 2.9]}, "third": {"300 K": [0.0039, 0.039, 0.38, 3.1], "600 K": [0.0031, 0.031, 0.3, 2.5], "900 K": [0.0026, 0.026, 0.26, 2.4]}}, "fermi_level_below_the_valence_band_top_eV": {"300 K": [-0.14, -0.08, -0.02, 0.08], "600 K": [-0.33, -0.21, -0.09, 0.05], "900 K": [-0.55, -0.37, -0.19, 0.01]}, "conductivity_mass_in_electron_masses": {"300 K": [3.5, 3.5, 3.5, 4.0], "600 K": [4.2, 4.2, 4.3, 4.8], "900 K": [5.1, 5.1, 5.2, 5.6]}, "seebeck_mass_in_electron_masses": {"300 K": [3.8, 3.8, 3.8, 3.6], "600 K": [3.5, 3.5, 3.5, 3.3], "900 K": [3.2, 3.2, 3.2, 3.0]}, "highest_power_factor_over_relaxation_time_1e10_W_per_m_K2_s": {"300 K": 8.1, "600 K": 15, "900 K": 19}, "doping_at_that_power_factor_per_cm3": {"300 K": 4e+20, "600 K": 8e+20, "900 K": 1e+21}, "seebeck_coefficient_at_that_power_factor_microvolt_per_K": {"300 K": 157, "600 K": 174, "900 K": 193}, "gap_of_these_bands_eV": 2.9}, "ground_state": {"method": "r²SCAN", "program": "dft", "energy_above_hull_meV_per_atom": 34, "magnetic_order": "none"}, "notes_on_the_results": {"notes": ["The bands have a gap of 2.90 eV, against a gap of 2.94 eV without spin–orbit coupling.", "Within 0.3 eV of their top, the valence bands have maxima at Γ (one valley) and at the zone-boundary point k = (0, 1, 0) (one valley, 0.13 eV lower). Here k is in the reciprocal axes of the conventional cell. Valleys with a barrier of under 15 meV between them count as one.", "The highest power factor is sought among the dopings of 10¹⁷ to 10²¹ per cm³ that give the coefficient the carriers' own sign, and leave the Fermi level within 0.5 eV of the gap. At 900 K it is still rising at one of those limits.", "The remaining notes are on the crystal's structure and ground state.", "The crystal lies 34 meV per atom above another structure of this formula, one from the Materials Project in space group Pa-3."]}, "run_times": {"this_property": ["r²SCAN+SOC single point with band energies, 3 runs (14 atoms, 32 k-points): from 21 s (bands at 21 k-points) to 92 s (bands at 246 k-points) on 16 vCPUs (AMD EPYC), summing to 2.3 min.", "BoltzTraP2, band interpolation and Boltzmann transport (14 atoms, 24 bands, 275 irreducible k-points): 11 s on 4 vCPUs (AMD EPYC).", "BoltzTraP2, band interpolation and search for valleys (14 atoms, 24 bands, 275 irreducible k-points): 4 s on 4 vCPUs (AMD EPYC).", "Together these used 38 vCPU-minutes."]}}